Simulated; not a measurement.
{"formula": "KCr5O8", "space_group": "C2/m", "property": "magnetic ground state among collinear orders", "method": {"name": "r²SCAN+U (U = 1 eV on Cr)", "program": "dft", "known_error": "On oxides and halides with a U in our tests, it told rightly whether a magnet has a net moment or is an antiferromagnet in 158 of 184, missed measured ordered moments by 0.3 μB on average, and gave an order to 10 of 11 that really have none. Its competing phases and elements may have used any of our builds. Put on one zero, their energies agreed within 0.13 meV per atom in nine of ten, but about one magnetic run in fifty ended in another state."}, "notes": ["The moments are spins alone, and a site's is that within a sphere whose radius is about 0.4 of its atom's shortest bond.", "A label such as Cr1 counts that element's sites, in the structure's order.", "In our tests on oxides, the gap in r²SCAN with a U missed measured ones by 0.5 eV on average, and was about as often too wide as too narrow."], "caution": "Some of these results are doubtful; see the notes after them.", "structure": {"cell": {"a": 14.878, "b": 2.962, "c": 7.322, "beta": 106.11}, "sites": [["K", "2a", 0, 0, 0], ["Cr", "2d", 0, 0.5, 0.5], ["Cr", "4i", 0.1585, 0, 0.4611], ["Cr", "4i", 0.2039, 0, 0.8343], ["O", "4i", 0.079, 0, 0.6354], ["O", "4i", 0.2665, 0, 0.3496], ["O", "4i", 0.3262, 0, 0.0234], ["O", "4i", 0.4147, 0, 0.6701]], "relaxed_in": "r²SCAN+U (U = 1 eV on Cr)", "starting_structure": "a calculated one from the Open Quantum Materials Database"}, "values": {"magnetic_order": "antiferromagnetic", "kind_of_order_is_decided_in_this_method": true, "net_moment_μB_per_formula_unit": 0.0, "site_moments_μB": {"Cr1": [2.41, -2.41], "Cr2": [2.34, -2.34], "Cr3": [2.37, -2.37]}, "list_of_orders": [{"order": "the ground state's order (spins opposed in all of the Cr2–Cr3 pairs at 2.69 Å, all of the Cr3–Cr3 pairs at 2.88 Å, all of the Cr1–Cr2 pairs at 2.90 Å, all of the Cr2–Cr2 pairs at 3.04 Å, none of the Cr1–Cr3 pairs at 3.65 Å and all of the Cr2–Cr3 pairs at 4.00 Å)", "energy_meV_per_magnetic_atom": -43}, {"order": "spins opposed in all of the Cr2–Cr3 pairs at 2.69 Å, none of the Cr3–Cr3 pairs at 2.88 Å, all of the Cr1–Cr2 pairs at 2.90 Å, all of the Cr2–Cr2 pairs at 3.04 Å, none of the Cr1–Cr3 pairs at 3.65 Å and all of the Cr2–Cr3 pairs at 4.00 Å", "energy_meV_per_magnetic_atom": -42}, {"order": "spins opposed in all of the Cr2–Cr3 pairs at 2.69 Å, all of the Cr3–Cr3 pairs at 2.88 Å, half of the Cr1–Cr2 pairs at 2.90 Å, all of the Cr2–Cr2 pairs at 3.04 Å, half of the Cr1–Cr3 pairs at 3.65 Å and all of the Cr2–Cr3 pairs at 4.00 Å", "energy_meV_per_magnetic_atom": -38}, {"order": "parallel spins", "energy_meV_per_magnetic_atom": 0}]}, "ground_state": {"method": "r²SCAN+U", "program": "dft", "energy_above_hull_meV_per_atom": 20}, "notes_on_the_results": {"notes": ["By their coarse meshes of k-points, the list's energies can be several meV off.", "Spins are opposed in all of the Cr2–Cr3 pairs at 2.63 Å and in all of the Cr3–Cr3 pairs at 2.85 Å.", "This is the lowest state found from 31 collinear starts. The list's distances and energies, per Cr, are from rougher runs with fewer k-points, on the structure relaxed from parallel spins. With the two compared states relaxed and with the full k-points, this state lies 55 meV per Cr below parallel spins. The list leaves out further states, from −33 up."]}}